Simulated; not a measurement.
{"formula": "Sr6AgAu", "space_group": "P-31c", "property": "Bader charges", "method": {"name": "r²SCAN, with Bader's analysis of the density", "program": "our DFT code", "known_error": "In our tests on over 100 crystals, our DFT code's and VASP's mean charges of an element differed by 0.01 e in the median, and by about 0.3 e at most, in perchlorates, where our DFT code's match a calculation with all the electrons."}, "notes": ["A Bader charge is not an oxidation state: in a salt it's usually smaller, and in an alloy it also counts how the atoms share the space.", "Our own script averages the atoms' charges, and gives any maximum of the density on a bond between two like atoms of a non-metal or metalloid to those atoms.", "Electrons between the atoms, as in an electride, count as an atom's unless the density has a maximum there.", "The values leave out spin–orbit coupling."], "structure": {"cell": {"a": 7.679, "c": 14.593}, "sites": [["Sr", "12i", 0.0022, 0.3299, 0.624], ["Ag", "2c", "1/3", "2/3", 0.25], ["Au", "2b", 0, 0, 0]], "relaxed_in": "r²SCAN", "starting_structure": "a calculated one from the Alexandria database"}, "values": {"mean_charges_e": {"Sr": 0.88, "Ag": -2.45, "Au": -2.8}, "mean_basin_volumes_Å3": {"Sr": 38.5, "Ag": 69.0, "Au": 72.4}}, "ground_state": {"method": "r²SCAN", "program": "our DFT code", "energy_above_hull_meV_per_atom": 21, "magnetic_order": "none"}, "run_times": {"this_property": ["Our DFT code, r²SCAN single point with Bader charges (16 atoms, 150 k-points): 23 s on 16 vCPUs (AMD EPYC)."]}}